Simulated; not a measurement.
{"formula": "IrSn2", "space_group": "Fm-3m", "property": "relaxed structure and ground state", "method": {"name": "PBEsol", "program": "dft", "in_general": "The crystal is relaxed with density functional theory in a plane-wave PAW code, using PBEsol, a GGA functional, with spin. DFT starts from a learned potential's guess (PET-MAD or PET-OMat) where that lies near the starting structure, and from the starting structure too where the guess goes far. A few collinear magnetic orders are tried wherever a moment survives, and the relaxation keeps the starting symmetry unless such an order lowers it. All this is at 0 K, for perfectly ordered crystals, without zero-point energy, spin–orbit coupling, a Hubbard U or long-range dispersion forces."}, "structure": {"cell": {"a": 6.347}, "sites": [["Ir", "4a", 0, 0, 0], ["Sn", "8c", 0.25, 0.25, 0.25]], "relaxed_in": "PBEsol", "starting_structure": "a measured one from the Crystallography Open Database", "before_relaxation": {"space_group": "Fm-3m", "cell": {"a": 6.338}, "sites": [["Ir", "4a", 0, 0, 0], ["Sn", "8c", 0.25, 0.25, 0.25]]}}, "values": {"volume_Å3_per_atom": 21.31, "density_g_per_cm3": 11.16, "formation_energy_eV_per_atom": -0.293, "band_gap_eV": 0.0, "magnetic_order": "none"}, "measured": ["Measured at an unlisted temperature: a = 6.338 Å (Wyckoff, Crystal Structures, volume 1, 1963; COD 9009019). The relaxed volume is 0.4% larger."], "notes_on_the_results": {"notes": ["Relaxed IrSn₂: space group Fm-3m, 3 atoms in the primitive cell, 21.31 Å³ per atom, 11.16 g/cm³", "Neighbours: Ir has 8 Sn at 2.75 Å [cube]. Sn has 4 Ir at 2.75 Å and 6 Sn at 3.17 Å.", "Formation energy: −0.293 eV per atom, from fcc Ir (space group Fm-3m) and white Sn (space group I4_1/amd; PBEsol puts this form 26 meV per atom lower than grey Sn).", "Magnetism: no moments. No lower state came from starting with parallel spins.", "Band gap (PBEsol): none, so it is a metal. The density of states at the Fermi level, averaged over about 0.1 eV, is 0.45 per eV per atom."]}, "run_times": {"this_calculation": ["PBEsol single point, 4 runs (3 atoms): from 3 s (8×8×8 k-mesh, light settings) to 4 s (8×8×8 k-mesh, spin-polarised, light settings) on 4 vCPUs (Intel Xeon), summing to 15 s.", "PBEsol relaxation, 2 runs (3 atoms, 4 steps): 4 s (8×8×8 k-mesh) and 19 s (15×15×15 k-mesh) on 4 vCPUs (Intel Xeon).", "PBEsol single point with band energies (3 atoms, 9×9×9 k-mesh, bands at 132 k-points): 5 s on 4 vCPUs (Intel Xeon).", "Together these used 2.9 vCPU-minutes."]}}